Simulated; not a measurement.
{"formula": "Bi2TeS2", "space_group": "R-3m", "property": "band gap", "method": {"name": "HSE06, without phonons or spin–orbit coupling, but for the values that name the coupling", "program": "dft", "known_error": "In our tests on 56 compounds of Tl, Pb or Bi, HSE06 without spin–orbit coupling missed the measured gap by 0.5 eV on average, and was usually too wide."}, "notes": ["HSE06's band edges were sought on its k-mesh, at points where the ground state's bands lie at or near their edges, and where its own levels pointed to a narrower gap. So a place that symmetry doesn't fix is usually taken from those bands, and is only rough.", "The change that spin–orbit coupling makes to the gap is from HSE06 made self-consistent with it.", "The gap with the coupling is the one to compare with measurement.", "In our tests on 16 gaps under 4 eV, HSE06 with the coupling was 0.2 eV narrower than measured on average, and it can be 1 eV narrower in an ionic crystal.", "Coordinates of k are in the reciprocal axes of the conventional cell.", "The remaining notes are on the crystal's structure and ground state.", "The ground state's two gaps alone don't show whether spin–orbit coupling has inverted the bands."], "structure": {"cell": {"a": 4.156, "c": 29.013}, "sites": [["Bi", "6c", 0, 0, 0.4077], ["Te", "3a", 0, 0, 0], ["S", "6c", 0, 0, 0.2127]], "relaxed_in": "r²SCAN+rVV10", "starting_structure": "a calculated one from the Open Quantum Materials Database"}, "values": {"band_gap_eV": 1.73, "gap_type": "indirect", "valence_top_at": "near k = (0, 0.06, 1.28)", "conduction_bottom_at": "near k = (0, 0.14, 1.16)", "least_direct_gap_eV": 1.8, "least_direct_gap_at": "near k = (0, 0.14, 1.27)", "band_gap_with_spin_orbit_eV": 0.5, "gap_type_with_spin_orbit": "direct, or nearly so", "least_direct_gap_with_spin_orbit_eV": 0.5}, "ground_state": {"method": "r²SCAN+rVV10", "program": "dft", "energy_above_hull_meV_per_atom": 87, "band_gap_eV": 1.4, "band_gap_with_spin_orbit_eV": 0.37, "magnetic_order": "none"}, "notes_on_the_results": {"notes": ["At their nearest, the two edges' k-points lie 0.16 Å⁻¹ apart."]}, "run_times": {"this_property": ["HSE06 single point with band energies (5 atoms, 121 k-points, bands at 10 k-points): 23 s on 16 vCPUs (AMD EPYC).", "HSE06+SOC single point with band energies (5 atoms, 121 k-points, bands at 3 k-points): 1.9 min on 16 vCPUs (AMD EPYC).", "Together these used 37 vCPU-minutes."]}}